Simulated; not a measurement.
{"formula": "HfZrO4", "space_group": "P-1", "property": "Seebeck coefficient against doping and temperature", "of": {"carriers": "holes"}, "method": {"name": "Boltzmann equation at a constant relaxation time, on r²SCAN's bands with spin–orbit coupling", "program": "The DFT code and BoltzTraP2 26.3.1"}, "notes": ["BoltzTraP2 interpolated the bands from 409 k-points that symmetry leaves distinct, and misses further points near the edges by about 1 meV.", "Each mass is that of one parabolic band with as many holes and the same conductivity or Seebeck coefficient.", "While one sign of carrier conducts, the coefficient depends on how the relaxation time changes with energy, and not on its length. The second set of values has scattering in proportion to the density of states, which in doped crystals missed measurements by more, nearly always falling short, and sometimes had the wrong sign.", "Doping only moves the Fermi level in the static crystal's bands, which is crude at 10²¹ per cm³. Phonon drag and polarons are left out, and whether the crystal can be so doped or so heated isn't calculated.", "The remaining notes are on the crystal's structure and ground state.", "The gap in r²SCAN is typically 20 to 30% too narrow, by our tests."], "caution": "Some of these results are doubtful; see the notes after them.", "values": {"net_doping_per_cm3": [1e+18, 1e+19, 1e+20, 1e+21], "seebeck_coefficient_microvolt_per_K": {"300 K": [685, 487, 292, 107], "600 K": [754, 556, 358, 162], "900 K": [792, 594, 396, 199]}, "seebeck_coefficient_with_scattering_by_density_of_states_microvolt_per_K": {"300 K": [629, 432, 246, 104], "600 K": [728, 530, 333, 144], "900 K": [763, 564, 366, 168]}, "seebeck_coefficient_by_axis_microvolt_per_K": {"best conducting": {"300 K": [693, 495, 298, 107], "600 K": [752, 553, 355, 156], "900 K": [783, 585, 386, 188]}, "second": {"300 K": [680, 482, 288, 108], "600 K": [752, 553, 356, 160], "900 K": [785, 587, 389, 191]}, "third": {"300 K": [629, 431, 237, 91], "600 K": [804, 606, 414, 268], "900 K": [905, 707, 510, 320]}}, "conductivity_over_relaxation_time_1e18_per_ohm_m_s": {"300 K": [0.011, 0.11, 1.1, 11], "600 K": [0.011, 0.11, 1.1, 11], "900 K": [0.01, 0.1, 1.0, 10]}, "conductivity_over_relaxation_time_by_axis_1e18_per_ohm_m_s": {"best conducting": {"300 K": [0.019, 0.19, 1.9, 20], "600 K": [0.019, 0.19, 1.9, 19], "900 K": [0.018, 0.17, 1.7, 17]}, "second": {"300 K": [0.013, 0.13, 1.3, 12], "600 K": [0.012, 0.12, 1.2, 12], "900 K": [0.011, 0.11, 1.1, 11]}, "third": {"300 K": [0.0017, 0.017, 0.15, 0.95], "600 K": [0.0014, 0.014, 0.14, 1.5], "900 K": [0.002, 0.02, 0.21, 2.4]}}, "fermi_level_below_the_valence_band_top_eV": {"300 K": [-0.14, -0.08, -0.01, 0.08], "600 K": [-0.33, -0.21, -0.09, 0.06], "900 K": [-0.54, -0.36, -0.18, 0.03]}, "conductivity_mass_in_electron_masses": {"300 K": [2.5, 2.5, 2.5, 2.6], "600 K": [2.6, 2.6, 2.6, 2.6], "900 K": [2.7, 2.7, 2.7, 2.8]}, "seebeck_mass_in_electron_masses": {"300 K": [4.4, 4.4, 4.4, 3.9], "600 K": [3.8, 3.8, 3.7, 3.4], "900 K": [3.4, 3.4, 3.4, 3.2]}, "highest_power_factor_over_relaxation_time_1e10_W_per_m_K2_s": {"300 K": 14, "600 K": 28, "900 K": 40}, "doping_at_that_power_factor_per_cm3": {"300 K": 5e+20, "600 K": 9e+20, "900 K": 1e+21}, "seebeck_coefficient_at_that_power_factor_microvolt_per_K": {"300 K": 158, "600 K": 169, "900 K": 199}, "gap_of_these_bands_eV": 4.31}, "structure": {"cell": {"a": 5.134, "b": 5.204, "c": 5.313, "alpha": 89.89, "beta": 80.57, "gamma": 89.85}, "sites": [["Hf", "2i", 0.223, 0.4588, 0.2084], ["Zr", "2i", 0.2246, 0.0427, 0.7095], ["O", "2i", 0.0505, 0.7553, 0.9783], ["O", "2i", 0.052, 0.7404, 0.4781], ["O", "2i", 0.429, 0.1673, 0.3436], ["O", "2i", 0.4319, 0.3343, 0.8448]], "relaxed_in": "r²SCAN", "starting_structure": "an ordered model of a disordered alloy, made by putting other elements into a structure from the Materials Project or the Crystallography Open Database and relaxing it with the learned potential PET-OMat"}, "ground_state": {"method": "r²SCAN", "program": "dft", "energy_above_hull_meV_per_atom": 0, "magnetic_order": "none"}, "notes_on_the_results": {"notes": ["The bands have a gap of 4.31 eV, against a gap of 4.31 eV without spin–orbit coupling.", "Within 0.3 eV of their top, the valence bands have maxima at Γ (one valley) and at Γ (one valley, 0.19 eV lower).", "The values without an axis are for grains of all orientations side by side. In so low a symmetry the axes are the conductivity's principal ones, which are found anew at each doping and temperature. It can conduct under 5% as well along the third as it does at best, so the coefficient there is of little use.", "The highest power factor is sought among the dopings of 10¹⁷ to 10²¹ per cm³ that give the coefficient the carriers' own sign, and leave the Fermi level within 0.5 eV of the gap. At 900 K it is still rising at one of those limits."], "on_the_method": {"known_error": "In our only tests with gaps over 1 eV in r²SCAN, on three oxides and TiCoSb, whose gaps reach 2.2 eV, it fell short of all 14 measured coefficients, typically by a third."}}, "run_times": {"this_property": ["r²SCAN+SOC single point with band energies, 3 runs (12 atoms, 72 k-points): from 23 s to 35 s (both of those: bands at 152 k-points) on 16 vCPUs (AMD EPYC), summing to 83 s.", "BoltzTraP2, band interpolation and Boltzmann transport (12 atoms, 11 bands, 409 irreducible k-points): 6 s on 4 vCPUs (AMD EPYC).", "BoltzTraP2, band interpolation and search for valleys (12 atoms, 11 bands, 409 irreducible k-points): 3 s on 4 vCPUs (AMD EPYC).", "Together these used 23 vCPU-minutes."]}}